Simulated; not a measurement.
{"formula": "NbOI2", "space_group": "C2", "property": "orbital make-up of the electronic states", "method": {"name": "r²SCAN+rVV10, with Löwdin's projections of the states", "program": "our DFT code", "known_error": "In our tests on 61 crystals, our DFT code and VASP agreed within 0.05 eV on a centre and 1 point on a share nine times in ten, but another choice of orbitals often changes a share by 10 to 60% of itself, and typically moves a centre by 0.1 eV, or by 0.3 for an early metal's d and 0.7 for a metal's p."}, "notes": ["Our DFT code projects the states on free atoms' orbitals, made orthogonal by Löwdin's method, and our own script averages over energy, so counts and shares are approximate.", "A shell's centre is the mean energy of the middle 80% of its filled states, over all its element's atoms, and its marks are the means around their 10% and 90% points. Its count includes its share of the bonds, so a formally empty shell has one too.", "What a shell has below the lowest energy that is counted, as in the 2s bands of N, O and F, is left out, so its count can be short.", "Energies are from the valence-band top, and states are counted down to −12 eV. A shell may have gaps between its marks, so its centre is a mean and needn't be a level. Weight in a distant band can pull a mark far out, and the centre too.", "The shares of the highest filled and the lowest empty state are means over any states that are degenerate with them. Those within 0.3 eV can differ, since a flatter band nearby can outweigh that state.", "The rest of the states lies in shells that aren't named, such as most elements' outer s, or in no orbital, as between the atoms. Most metals' empty p shells aren't projected on, so their neighbours' counts and shares take in part of that weight.", "These states are calculated without spin–orbit coupling, which would split I 5p."], "caution": "The crystal's structure or ground state is in some doubt; see the notes after the results.", "structure": {"cell": {"a": 15.341, "b": 3.898, "c": 7.527, "beta": 105.36}, "sites": [["Nb", "4c", 0.0005, 0, 0.2924], ["O", "4c", 0.0008, 0.4703, 0.2877], ["I", "4c", 0.1275, 0.9622, 0.0677], ["I", "4c", 0.1546, 0.9665, 0.5856]], "relaxed_in": "r²SCAN+rVV10", "starting_structure": "a calculated one from the Materials Project"}, "values": {"filled_shells": {"Nb 4d": {"electrons_per_atom": 3.3, "centre_eV": -2.88, "lower_mark_eV": -5.4, "upper_mark_eV": -0.2}, "O 2p": {"electrons_per_atom": 4.7, "centre_eV": -4.14, "lower_mark_eV": -6.0, "upper_mark_eV": -2.3}, "I 5p": {"electrons_per_atom": 5.1, "centre_eV": -2.48, "lower_mark_eV": -4.3, "upper_mark_eV": -1.0}}, "shares_within_0.3_eV_of_the_valence_band_top_percent": {"Nb 4d": 77, "I 5p": 19, "O 2p": 1, "the rest": 3}, "shares_within_0.3_eV_of_the_conduction_band_bottom_percent": {"Nb 4d": 80, "I 5p": 13, "O 2p": 5, "the rest": 2}, "shares_of_the_highest_filled_state_percent": {"Nb 4d": 73, "I 5p": 21, "O 2p": 2, "the rest": 4}, "shares_of_the_lowest_empty_state_percent": {"Nb 4d": 77, "I 5p": 19, "O 2p": 3, "the rest": 1}}, "ground_state": {"method": "r²SCAN+rVV10", "program": "our DFT code", "energy_above_hull_meV_per_atom": 0, "magnetic_order": "none"}, "notes_on_the_results": {"notes": ["The remaining notes are on the crystal's structure and ground state.", "At its size, the gap in r²SCAN+rVV10 is typically 20 to 40% too narrow, by our tests, and can be under half the real one."]}, "run_times": {"this_property": ["Our DFT code, r²SCAN+rVV10 single point with density of states (8 atoms, 196 k-points, 1,800-point k-mesh for the density of states): 68 s on 16 vCPUs (AMD EPYC)."]}}